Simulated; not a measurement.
{"formula": "Ca8P5Cl", "space_group": "I-4", "property": "relaxed structure and formation energy", "method": {"name": "r²SCAN", "program": "dft", "known_error": "On compounds other than oxides and halides in our tests, it missed measured formation enthalpies by 0.06 eV per atom and volumes by 1.6% on average. Its competing phases and elements may have used any of our builds. Put on one zero, their energies agreed within 0.13 meV per atom in nine of ten, but about one magnetic run in fifty ended in another state."}, "notes": ["A learned potential took the relaxation's first steps, and DFT finished it. No distortion of lower symmetry was looked for, except any that an order of spins or orbitals brings, so the crystal may be unstable against one.", "The hull is built from a list of measured and predicted phases of these elements, in the same method. Most of those were relaxed by a learned potential and then loosely by DFT, which in a few left the potential's cell as it was.", "A label such as Ca1 counts that element's sites, in the structure's order.", "The formation energy is relative to fcc Ca, black P (measured enthalpies usually start from red P or else from white P, which lies higher) and Cl₂ molecules.", "Our list of phases has no other structure of this formula, so none was compared.", "The gap in r²SCAN is typically 20 to 30% too narrow, by our tests."], "values": {"formation_energy_eV_per_atom": -1.514, "energy_above_hull_meV_per_atom": 0, "cohesive_energy_eV_per_atom": 4.01, "band_gap_eV": 1.98, "gap_is_direct": true, "least_direct_gap_eV": 1.98, "density_g_per_cm3": 2.54, "volume_Å3_per_atom": 23.86, "magnetic_order": "none", "dimensions_of_bonding": 3, "is_polar": false, "nearest_neighbours_Å": {"Ca–P": 2.82, "Ca–Cl": 2.98}, "neighbours": {"Ca1": "5 P at 2.86 to 3.16 Å and 1 Cl at 2.98 Å [CaP₅Cl octahedron, uneven bonds, angles 80 to 109°]", "Ca2": "5 P at 2.82 to 3.27 Å, 1 Ca at 3.32 Å and 1 Cl at 3.32 Å [CaP₅Cl octahedron, uneven bonds, angles 76 to 109°]", "P1": "8 Ca (4 at 2.84 and 4 at 3.14 Å)", "P2": "8 Ca at 2.82 to 3.27 Å", "Cl": "8 Ca (4 at 2.98 and 4 at 3.32 Å)"}, "shortest_distances_of_other_pairs_Å": {"Ca–Ca": 3.25}, "lowest_mixture_of_other_formulas": [{"formula": "Ca3P2", "space_group": "C2/m", "share_of_atoms": 0.714, "formation_energy_eV_per_atom": -1.334, "structure_is_from": "OQMD"}, {"formula": "Ca2PCl", "space_group": "C2/c", "share_of_atoms": 0.286, "formation_energy_eV_per_atom": -1.948, "structure_is_by_analogy": true}], "energy_above_that_mixture_meV_per_atom": -4}, "structure": {"cell": {"a": 8.742, "c": 8.741}, "sites": [["Ca", "8g", 0.0705, 0.1719, 0.3069], ["Ca", "8g", 0.0707, 0.3093, 0.9288], ["P", "2a", 0, 0, 0], ["P", "8g", 0.1335, 0.2488, 0.6186], ["Cl", "2c", 0, 0.5, 0.25]], "relaxed_in": "r²SCAN", "before_relaxation": {"source": "a calculated one from the Alexandria database", "space_group": "I-4", "cell": {"a": 8.772, "c": 8.772}, "sites": [["Ca", "8g", 0.0695, 0.1727, 0.3076], ["Ca", "8g", 0.0701, 0.3085, 0.9278], ["P", "2a", 0, 0, 0], ["P", "8g", 0.1337, 0.2488, 0.6183], ["Cl", "2c", 0, 0.5, 0.25]]}}, "notes_on_the_results": {"notes": ["Through its 5 P and 1 Cl, each Ca shares faces with 5 Ca, edges with 6 Ca, and corners with 15 Ca (Ca–P/Cl–Ca 127 to 163°).", "The relaxed crystal is itself among the listed phases, one from Alexandria.", "No moments survive from a start with parallel spins.", "The band gap is direct, at Γ."]}, "run_times": {"relaxation_and_ground_state": ["The learned potential PET-MAD, first guess at the structure, which DFT may not use (14 atoms): 14 s on 4 vCPUs (Intel Xeon).", "r²SCAN single point, 2 runs (14 atoms): 14 s (3×3×3 k-mesh, spin-polarised) and 23 s (108 k-points) on 4 vCPUs (Intel Xeon).", "r²SCAN relaxation (14 atoms, 3×3×3 k-mesh, 4 steps): 11 s on 4 vCPUs (AMD EPYC).", "r²SCAN single point with band energies, 2 runs (14 atoms, 3×3×3 k-mesh): 12 s (bands at 3 k-points) and 34 s (bands at 44 k-points) on 4 vCPUs (Intel Xeon).", "Together these used 7.2 vCPU-minutes."]}}